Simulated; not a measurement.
{"formula": "Sr4Mg3F14", "space_group": "P-62m", "property": "Seebeck coefficient against doping and temperature", "of": {"carriers": "electrons"}, "method": {"name": "Boltzmann equation at a constant relaxation time, on r²SCAN's bands with spin–orbit coupling", "program": "The DFT code and BoltzTraP2 26.3.1", "known_error": "In our only tests with gaps over 1 eV in r²SCAN, on three oxides and TiCoSb, whose gaps reach 2.2 eV, it fell short of all 14 measured coefficients, typically by a third."}, "notes": ["BoltzTraP2 interpolated the bands from 41 k-points that symmetry leaves distinct, and misses further points near the edges by about 2 meV.", "Each mass is that of one parabolic band with as many electrons and the same conductivity or Seebeck coefficient.", "The values without an axis are for grains of all orientations side by side.", "While one sign of carrier conducts, the coefficient depends on how the relaxation time changes with energy, and not on its length. The second set of values has scattering in proportion to the density of states, which in doped crystals missed measurements by more, nearly always falling short, and sometimes had the wrong sign.", "The highest power factor is sought among the dopings of 10¹⁷ to 10²¹ per cm³ that give the coefficient the carriers' own sign, and leave the Fermi level within 0.5 eV of the gap.", "Doping only moves the Fermi level in the static crystal's bands, which is crude at 10²¹ per cm³. Phonon drag and polarons are left out, and whether the crystal can be so doped or so heated isn't calculated.", "The remaining notes are on the crystal's structure and ground state.", "The gap of a halide in r²SCAN is typically 25 to 35% too narrow, by our tests."], "caution": "Some of these results are doubtful; see the notes after them.", "values": {"net_doping_per_cm3": [1e+18, 1e+19, 1e+20, 1e+21], "seebeck_coefficient_microvolt_per_K": {"300 K": [-414, -223, -74, null], "600 K": [-504, -308, -131, null], "900 K": [-557, -360, -174, null]}, "seebeck_coefficient_with_scattering_by_density_of_states_microvolt_per_K": {"300 K": [-364, -179, -50, null], "600 K": [-456, -262, -95, null], "900 K": [-508, -312, -132, null]}, "seebeck_coefficient_by_axis_microvolt_per_K": {"a": {"300 K": [-414, -223, -74, null], "600 K": [-504, -308, -131, null], "900 K": [-557, -360, -174, null]}, "c": {"300 K": [-414, -223, -74, null], "600 K": [-505, -309, -131, null], "900 K": [-557, -360, -174, null]}}, "conductivity_over_relaxation_time_1e18_per_ohm_m_s": {"300 K": [0.051, 0.51, 5.0, null], "600 K": [0.05, 0.5, 4.9, null], "900 K": [0.049, 0.49, 4.8, null]}, "conductivity_over_relaxation_time_by_axis_1e18_per_ohm_m_s": {"a": {"300 K": [0.051, 0.5, 4.9, null], "600 K": [0.049, 0.49, 4.8, null], "900 K": [0.048, 0.48, 4.7, null]}, "c": {"300 K": [0.053, 0.53, 5.2, null], "600 K": [0.052, 0.52, 5.1, null], "900 K": [0.051, 0.51, 5.0, null]}}, "fermi_level_above_the_conduction_band_bottom_eV": {"300 K": [-0.06, 0.01, 0.14, null], "600 K": [-0.17, -0.05, 0.12, null], "900 K": [-0.31, -0.12, 0.1, null]}, "conductivity_mass_in_electron_masses": {"300 K": [0.55, 0.55, 0.56, null], "600 K": [0.56, 0.56, 0.57, null], "900 K": [0.57, 0.57, 0.58, null]}, "seebeck_mass_in_electron_masses": {"300 K": [0.54, 0.54, 0.55, null], "600 K": [0.54, 0.54, 0.55, null], "900 K": [0.55, 0.55, 0.55, null]}, "highest_power_factor_over_relaxation_time_1e10_W_per_m_K2_s": {"300 K": 3.1, "600 K": 8.5, "900 K": 15}, "doping_at_that_power_factor_per_cm3": {"300 K": 4e+19, "600 K": 9e+19, "900 K": 2e+20}, "seebeck_coefficient_at_that_power_factor_microvolt_per_K": {"300 K": -131, "600 K": -136, "900 K": -134}, "gap_of_these_bands_eV": 7.89}, "structure": {"cell": {"a": 6.674, "c": 7.169}, "sites": [["Sr", "2c", "1/3", "2/3", 0], ["Sr", "2e", 0, 0, 0.2377], ["Mg", "3g", 0.4619, 0, 0.5], ["F", "2d", "1/3", "2/3", 0.5], ["F", "3f", 0.7345, 0, 0], ["F", "3g", 0.7571, 0, 0.5], ["F", "6i", 0.3928, 0, 0.2369]], "relaxed_in": "r²SCAN", "starting_structure": "a guess, made by putting other elements into another crystal's structure, and relaxing or resizing it with learned potentials"}, "ground_state": {"method": "r²SCAN", "program": "dft", "energy_above_hull_meV_per_atom": 25, "magnetic_order": "none"}, "notes_on_the_results": {"notes": ["The bands have a gap of 7.89 eV, against a gap of 7.92 eV without spin–orbit coupling.", "Within 0.3 eV of their bottom, the conduction bands have minima at Γ (one valley).", "A null Seebeck coefficient at one doping is where the Fermi level would lie over 0.5 eV beyond the gap, which wasn't calculated."]}, "run_times": {"this_property": ["r²SCAN+SOC single point with band energies, 2 runs (21 atoms, 4×4×4 k-mesh): 49 s (bands at 28 k-points) and 58 s (bands at 37 k-points) on 16 vCPUs (Intel Xeon).", "BoltzTraP2, band interpolation and Boltzmann transport (21 atoms, 56 bands, 41 irreducible k-points): 17 s on 4 vCPUs (AMD EPYC).", "BoltzTraP2, band interpolation and search for valleys (21 atoms, 56 bands, 41 irreducible k-points): 3 s on 4 vCPUs (AMD EPYC).", "Together these used 30 vCPU-minutes."]}}